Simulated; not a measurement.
{"series": "Guests making the same hops into vacancies of amorphous TaC, in which only the guest changes", "guest": "Rh", "host": "amorphous TaC", "what": "One Rh atom on a site of Ta, hopping into a vacancy of that site's element beside it. A real glass needn't diffuse by vacancies, which can close up, above all when it's warm.", "method": "Plane-wave PAW DFT in our DFT code, in neutral cells at the host's own lattice, with a Gaussian smearing of 0.1 eV and no vibrational terms. r²SCAN relaxed the atoms to about 0.025 eV/Å, and ran climbing-image elastic bands to 0.06, at the one k-point (¼, ¼, ¼) and without the program's default test that a top has only one unstable direction. Its energies are single points with a search for lower electronic states, on a shifted 2×2×2 mesh, with a smooth cutoff centred on 510 eV, and are extrapolated to no smearing. PBEsol and RPBE have the same structures, scaled to the host's volume in that functional, with no relaxation or search of their own, so a very low barrier can come out negative. They start from r²SCAN's state, or for a foreign guest from V to Ni afresh, with a moment on it.", "search": "The learned potential PET-MAD-S 1.6 tried 24 random vacancies, each with up to three of its nearest like atoms. 20 stayed open at both ends of a hop with a barrier, and each took its easiest such hop. r²SCAN ran 12 of them for the host's own atom, and these are among those that it confirmed. So they aren't a fair sample of all its sites, and probably favour that atom over a guest. A guest starts from that atom's band. The potential also relaxed three bowed paths for it, and r²SCAN ran the lowest that went another way, if that was about as low. Other neighbours' hops, and the vacancy's way back round the guest, weren't tried.", "definitions": "The substitution energy is that of exchanging a host atom for the guest, with both elements as reservoirs. It and the binding count from any lower state to which the host relaxed once its atom was put back (host_settled_by_eV). A vacancy's formation energy is against its own element too. The binding is positive where the guest makes the vacancy cheaper to form. The barrier is the path's top over its start. The activation over the host's own atom is the guest's barrier, less that atom's on the same hop and less the binding. An element's reference is its crystal, relaxed in each functional: face-centred cubic Rh; body-centred cubic Ta. A rate is (kT/h) exp(−barrier/kT), with that prefactor assumed, for a guest that is already at the start. It ignores the hop back, and so is no rate of diffusion. Neighbours lie within 0.45 Å of the sum of the two covalent radii. Charges and volumes are Bader's, and are null where the program warned of unstable basins at or beside the guest, and for Be, whose charges proved erratic. Moments are Hirshfeld's, and in a host that is otherwise no magnet a small one on the cell alone may be an artefact. atoms_near lists those within 3.6 Å of the guest, by their x, y and z from it in Å. band is at the one k-point, and gives each image's distance of the guest from its start in Å, and its energy in eV. Of the other bands, an unfinished one was usually stopped as too high, so its top is no saddle, and one to no well ends under 0.05 eV below its top. band's_warnings are the program's own codes. estimated_change_at_a_relaxed_volume_eV comes from the pressures and the bulk modulus, and isn't included in any value.", "lab_check": "This sort of host hasn't been checked. In metallic glasses, changes between guests in the main method's mean activation over the host's own atom missed those in measured activation energies of diffusion by 105% of their size.", "known_errors": "Sites differ, and one guest's barriers in one host scatter by a median 60% of their mean. A missed path leaves a barrier too high. Twice as many bowed paths from another seed moved 48 barriers by a mean of 0.000 eV (0.0% of their mean size). Going from the one k-point to the mesh moved 1309 barriers of voids and vacancies by a mean of 0.05 eV (5% of their mean size), and a 3×3×3 mesh then moved 16 voids' barriers by a mean of 0.02 eV (1% of their mean size). VASP's r²SCAN, on the same structures, differed from 23 barriers by a mean of 0.005 eV (0.5% of their mean size). The test of a top's order left 13 voids' barriers unchanged, 12 of them in metallic glasses. Three more, in trial cells of nitrides, gave no comparison, as the repeat found a lower start. No larger cell was tried.", "the_host": {"cells": "3 periodic cells with no surface, chosen from four or five for a low energy and no strong Bragg peak, though so small a cell can be partly ordered or demixed. Learned potentials quenched them from the melt (NEP89, under 1 GPa, at about 800 K/ps; PET-MAD-S 1.6 at about 400 K/ps). The learned PET-MAD-S 1.6 annealed each briefly and kept whichever of 440 or more local disturbances, swaps of unlike atoms among them, lowered it, and r²SCAN relaxed it to about zero stress. Such a glass can still settle further, and a deposited film can be more porous, less pure or crystalline.", "atoms_in_a_cell": {"C": 56, "Ta": 56}, "in_r²SCAN_without_spin": {"density_g_cm3": 13.17, "one_cell's_rough_bulk_modulus_GPa": 240, "states_at_the_Fermi_level_per_eV_and_atom": 0.29, "mean_Bader_charges_e": {"C": -1.66, "Ta": 1.66}}}, "over_the_hops": {"on_Ta_sites": {"substitution_energy_eV": {"count": 4, "mean": {"r²SCAN": 1.59, "PBEsol": 1.7, "RPBE": 1.48}, "r²SCAN's_range": [1.11, 2.42], "r²SCAN's_standard_error": 0.29, "methods'_agreement_beyond_0.05_eV": {"on_each_member's_sign": {"agree": 4, "disagree": 0}, "on_each_pair's_order": {"agree": 5, "disagree": 1}}}, "binding_to_the_vacancy_eV": {"count": 3, "mean": {"r²SCAN": -0.5, "PBEsol": -0.42, "RPBE": -0.42}, "r²SCAN's_range": [-0.7, -0.36], "r²SCAN's_standard_error": 0.1, "methods'_agreement_beyond_0.05_eV": {"on_each_member's_sign": {"agree": 3, "disagree": 0}, "on_each_pair's_order": {"agree": 3, "disagree": 0}}}, "barrier_eV": {"count": 4, "mean": {"r²SCAN": 0.65, "PBEsol": 0.67, "RPBE": 0.64}, "r²SCAN's_range": [0.37, 0.82], "r²SCAN's_standard_error": 0.1, "methods'_agreement_beyond_0.05_eV": {"on_each_member's_sign": {"agree": 4, "disagree": 0}, "on_each_pair's_order": {"agree": 4, "disagree": 0, "too_close_to_tell": 2}}}, "activation_over_the_host's_own_atom_eV": {"count": 3, "mean": {"r²SCAN": -0.25, "PBEsol": -0.42, "RPBE": -0.32}, "r²SCAN's_range": [-0.64, 0.12], "r²SCAN's_standard_error": 0.22, "methods'_agreement_beyond_0.05_eV": {"on_each_member's_sign": {"agree": 2, "disagree": 0, "too_close_to_tell": 1}, "on_each_pair's_order": {"agree": 3, "disagree": 0}}}}}, "hops": [{"hop": 1, "cell": 1, "between_sites_of": "Ta", "barrier_eV": {"r²SCAN": 0.37, "PBEsol": 0.34, "RPBE": 0.37}, "end_over_start_eV": {"r²SCAN": 0.2, "PBEsol": 0.18, "RPBE": 0.24}, "substitution_energy_eV": {"r²SCAN": 1.28, "PBEsol": 1.34, "RPBE": 1.18}, "binding_to_the_vacancy_eV": {"r²SCAN": -0.7, "PBEsol": -0.69, "RPBE": -0.63}, "activation_over_the_host's_own_atom_eV": {"r²SCAN": 0.12, "PBEsol": -0.02, "RPBE": 0.0}, "barrier_of_the_host's_own_atom_eV": {"r²SCAN": 0.95, "PBEsol": 1.05, "RPBE": 0.99}, "log10_of_the_hop's_rate_per_s": {"100 °C": {"r²SCAN": 7.9, "PBEsol": 8.3, "RPBE": 7.9, "spread": 0.4}, "400 °C": {"r²SCAN": 10.4, "PBEsol": 10.6, "RPBE": 10.4, "spread": 0.2}}, "in_r²SCAN": {"with_no_vacancy": {"distance_from_the_site_Å": 0.4, "neighbours": {"C": {"count": 3, "shortest_Å": 2.07, "mean_Å": 2.15}, "Ta": {"count": 9, "shortest_Å": 2.8, "mean_Å": 3.01}}, "charge_e": -0.31, "volume_Å³": 17.9, "moment_μB": 0.0}, "at_the_start": {"neighbours": {"C": {"count": 4, "shortest_Å": 2.03, "mean_Å": 2.28}, "Ta": {"count": 9, "shortest_Å": 2.85, "mean_Å": 3.22}}, "charge_e": 0.04, "volume_Å³": 17.6, "moment_μB": 0.0, "atoms_near": "C -1.45 0.34 1.39; C -1.54 -0.80 -1.39; C 1.40 -0.72 1.63; C 0.63 2.24 -1.14; Ta 0.89 -2.62 0.69; Ta -0.40 -0.85 2.78; Ta -0.16 -1.84 -2.38; Ta 3.03 -0.68 0.30; C 2.70 0.26 -1.63; Ta 2.65 2.00 -0.20; Ta 1.19 1.19 -2.92; Ta 0.05 3.35 0.58; Ta 1.85 1.17 2.62; C -0.38 -3.38 -0.85; Ta -2.43 -2.51 -0.54; Ta -1.39 2.00 2.62"}, "at_the_top": {"neighbours": {"C": {"count": 4, "shortest_Å": 1.94, "mean_Å": 2.15}, "Ta": {"count": 5, "shortest_Å": 2.91, "mean_Å": 3.16}}, "charge_e": 0.36, "volume_Å³": 17.4, "moment_μB": 0.0, "atoms_near": "C 0.70 0.06 1.81; C 0.19 -1.46 -1.35; C -0.69 1.42 -1.41; C -1.74 0.55 -1.77; C -2.45 0.47 1.05; Ta -1.30 -0.49 2.56; Ta 0.10 0.08 -2.97; Ta -0.48 -3.00 -0.06; Ta 0.94 2.86 -1.58; C -0.07 3.02 1.60; Ta -3.09 -1.50 0.38; C -1.82 -2.43 1.66; C 2.74 2.00 -0.70; C -2.25 -2.31 -1.34; Ta 1.87 -2.27 -2.04; Ta 0.65 1.67 3.10"}, "moving_most_across_the_top": "the guest", "at_the_end": {"neighbours": {"C": {"count": 5, "shortest_Å": 2.08, "mean_Å": 2.16}, "Ta": {"count": 5, "shortest_Å": 2.72, "mean_Å": 2.99}}, "charge_e": 0.37, "volume_Å³": 15.6, "moment_μB": 0.0}, "jump_Å": 2.66, "neighbours_left_behind": 10, "other_atoms_that_moved_over_1_Å": [], "band": [[0.0, 0.0], [0.6, 0.16], [1.1, 0.08], [1.4, -0.03], [1.6, 0.16], [2.1, 0.35], [2.7, 0.21]], "band's_warnings": ["neb_end_point"], "moved_with_spin": false, "rise_in_the_cell's_pressure_from_start_to_top_GPa": 0.71, "estimated_change_at_a_relaxed_volume_eV": {"barrier": 0.01}}}, {"hop": 2, "cell": 2, "between_sites_of": "Ta", "doubts": ["Some of these results are doubtful; see the notes after them."], "barrier_eV": {"r²SCAN": 0.82, "PBEsol": 0.9, "RPBE": 0.78}, "substitution_energy_eV": {"r²SCAN": 1.55, "PBEsol": 1.63, "RPBE": 1.47}, "binding_to_the_vacancy_eV": {"r²SCAN": -0.43, "PBEsol": -0.36, "RPBE": -0.37}, "activation_over_the_host's_own_atom_eV": {"r²SCAN": -0.23, "PBEsol": -0.22, "RPBE": -0.27}, "barrier_of_the_host's_own_atom_eV": {"r²SCAN": 1.48, "PBEsol": 1.48, "RPBE": 1.42}, "vacancy's_formation_energy_with_no_guest_eV": {"r²SCAN": 2.58, "PBEsol": 2.63, "RPBE": 2.32}, "log10_of_the_hop's_rate_per_s": {"100 °C": {"r²SCAN": 1.9, "PBEsol": 0.7, "RPBE": 2.3, "spread": 1.6}, "400 °C": {"r²SCAN": 7.0, "PBEsol": 6.4, "RPBE": 7.3, "spread": 0.9}}, "in_r²SCAN": {"with_no_vacancy": {"distance_from_the_site_Å": 0.2, "neighbours": {"C": {"count": 4, "shortest_Å": 2.13, "mean_Å": 2.23}, "Ta": {"count": 9, "shortest_Å": 2.76, "mean_Å": 3.04}}, "charge_e": 0.01, "volume_Å³": 15.2, "moment_μB": 0.0}, "at_the_start": {"neighbours": {"C": {"count": 5, "shortest_Å": 2.19, "mean_Å": 2.29}, "Ta": {"count": 9, "shortest_Å": 2.77, "mean_Å": 3.1}}, "charge_e": 0.14, "volume_Å³": 15.4, "moment_μB": 0.0}, "at_the_top": {"neighbours": {"C": {"count": 4, "shortest_Å": 2.05, "mean_Å": 2.21}, "Ta": {"count": 7, "shortest_Å": 2.64, "mean_Å": 3.02}}, "charge_e": 0.13, "volume_Å³": 15.9, "moment_μB": 0.0, "atoms_near": "C -0.34 2.01 -0.24; C 0.89 -0.63 1.83; C -0.13 -2.07 -0.81; C -1.99 -0.95 1.06; Ta -0.35 -2.30 1.24; Ta -2.26 -1.32 -1.02; Ta -1.89 1.49 -1.60; Ta 1.18 2.44 1.19; Ta 2.84 -0.73 1.05; C 2.81 1.27 0.59; C 1.68 0.63 -2.58; Ta 0.37 -1.47 -2.76; C -1.29 -0.14 -2.93; C -0.44 2.02 2.83; Ta 1.91 -2.94 -0.61; Ta -3.33 0.55 1.23"}, "moving_most_across_the_top": "the guest", "jump_Å": 2.78, "neighbours_left_behind": 10, "other_atoms_that_moved_over_1_Å": [], "band": [[0.0, 0.0], [0.5, 0.27], [1.1], [1.6, 0.32], [2.1, -0.53], [2.4, -0.57], [2.7, -0.46], [2.7, 0.1], [2.8, -0.15]], "band's_warnings": ["neb_end_point"], "moved_with_spin": false, "rise_in_the_cell's_pressure_from_start_to_top_GPa": 0.49, "estimated_change_at_a_relaxed_volume_eV": {"barrier": 0.04}}, "notes_on_the_results": {"doubts": ["Between its ends the band dips 0.4 eV below both, so the barrier isn't that of leaving the lowest state on the way."]}}, {"hop": 3, "cell": 2, "between_sites_of": "Ta", "no_binding": "The guest's places with and without the vacancy are 1.8 Å apart, so the difference between two sites might count as binding.", "doubts": ["At the start, the guest lies over 1 Å from its place in the hop of the host's own atom."], "barrier_eV": {"r²SCAN": 0.67, "PBEsol": 0.72, "RPBE": 0.62}, "end_over_start_eV": {"r²SCAN": -0.72, "PBEsol": -0.6, "RPBE": -0.6}, "substitution_energy_eV": {"r²SCAN": 2.42, "PBEsol": 2.38, "RPBE": 2.19}, "barrier_of_the_host's_own_atom_eV": {"r²SCAN": 1.49, "PBEsol": 1.47, "RPBE": 1.4}, "vacancy's_formation_energy_with_no_guest_eV": {"PBEsol": 3.8, "RPBE": 3.34}, "log10_of_the_hop's_rate_per_s": {"100 °C": {"r²SCAN": 3.9, "PBEsol": 3.1, "RPBE": 4.5, "spread": 1.4}, "400 °C": {"r²SCAN": 8.2, "PBEsol": 7.7, "RPBE": 8.5, "spread": 0.8}}, "in_r²SCAN": {"with_no_vacancy": {"distance_from_the_site_Å": 0.2, "neighbours": {"C": {"count": 4, "shortest_Å": 2.08, "mean_Å": 2.19}, "Ta": {"count": 9, "shortest_Å": 2.82, "mean_Å": 3.11}}, "charge_e": 0.14, "volume_Å³": 15.4, "moment_μB": 0.0}, "at_the_start": {"neighbours": {"C": {"count": 3, "shortest_Å": 2.06, "mean_Å": 2.13}, "Ta": {"count": 6, "shortest_Å": 2.75, "mean_Å": 2.95}}, "charge_e": 0.21, "volume_Å³": 17.3, "moment_μB": 0.0, "atoms_near": "C 0.82 -1.20 1.47; C -1.24 1.67 -0.52; C -1.42 -1.64 -0.33; Ta -2.65 0.08 -0.74; C 2.12 1.82 0.00; C 0.77 -0.23 -2.70; Ta 0.23 -2.81 0.39; Ta -0.62 -1.74 -2.26; Ta 0.35 2.98 -0.15; Ta -0.77 1.26 -2.70; Ta 2.13 1.18 -1.96; C 1.11 -2.66 -1.53"}, "at_the_top": {"neighbours": {"C": {"count": 2, "shortest_Å": 1.93, "mean_Å": 1.97}, "Ta": {"count": 6, "shortest_Å": 2.92, "mean_Å": 3.19}}, "charge_e": 0.23, "volume_Å³": 19.2, "moment_μB": 0.0, "atoms_near": "C -0.22 -1.33 1.38; C 1.13 1.63 -0.39; C -2.21 1.52 -0.90; Ta 1.23 1.04 -2.43; Ta -0.61 2.81 -0.52; Ta -0.69 -2.92 0.11; C -0.16 -0.41 -2.98; C -2.41 -1.93 -0.66; Ta 1.71 -2.23 1.52; C 0.19 -2.82 -1.79; C 1.68 2.73 -1.20; C 2.88 -0.48 1.80; C 0.20 1.55 3.16; Ta -1.55 -1.92 -2.53; Ta 3.50 -0.53 -0.34; Ta -1.68 1.08 -2.98"}, "moving_most_across_the_top": "the guest", "at_the_end": {"neighbours": {"C": {"count": 5, "shortest_Å": 1.84, "mean_Å": 2.15}, "Ta": {"count": 7, "shortest_Å": 2.9, "mean_Å": 3.19}}, "charge_e": 0.31, "volume_Å³": 16.3, "moment_μB": 0.0}, "jump_Å": 2.64, "neighbours_left_behind": 7, "other_atoms_that_moved_over_1_Å": [], "band": [[0.0, 0.0], [0.3, 0.15], [0.6, 0.52], [1.0, 0.75], [1.4, 0.49], [1.9, -0.19], [2.2, -0.43], [2.5, -0.7], [2.7, -0.79], [2.7, -0.65], [2.6, -0.72]], "band's_warnings": ["neb_end_point"], "other_bands'_tops_eV": ["1.27"], "moved_with_spin": false, "rise_in_the_cell's_pressure_from_start_to_top_GPa": 0.04, "estimated_change_at_a_relaxed_volume_eV": {"barrier": 0.0}}}, {"hop": 4, "cell": 3, "between_sites_of": "Ta", "barrier_eV": {"r²SCAN": 0.77, "PBEsol": 0.73, "RPBE": 0.78}, "end_over_start_eV": {"r²SCAN": 0.34, "PBEsol": 0.33, "RPBE": 0.34}, "substitution_energy_eV": {"r²SCAN": 1.11, "PBEsol": 1.47, "RPBE": 1.05}, "binding_to_the_vacancy_eV": {"r²SCAN": -0.36, "PBEsol": -0.2, "RPBE": -0.26}, "activation_over_the_host's_own_atom_eV": {"r²SCAN": -0.64, "PBEsol": -1.02, "RPBE": -0.68}, "barrier_of_the_host's_own_atom_eV": {"r²SCAN": 1.77, "PBEsol": 1.96, "RPBE": 1.72}, "vacancy's_formation_energy_with_no_guest_eV": {"r²SCAN": 3.44, "PBEsol": 4.07, "RPBE": 3.24}, "log10_of_the_hop's_rate_per_s": {"100 °C": {"r²SCAN": 2.5, "PBEsol": 3.1, "RPBE": 2.4, "spread": 0.7}, "400 °C": {"r²SCAN": 7.4, "PBEsol": 7.7, "RPBE": 7.3, "spread": 0.4}}, "in_r²SCAN": {"with_no_vacancy": {"distance_from_the_site_Å": 0.6, "neighbours": {"C": {"count": 2, "shortest_Å": 2.08, "mean_Å": 2.13}, "Ta": {"count": 10, "shortest_Å": 2.68, "mean_Å": 3.16}}, "charge_e": -0.39, "volume_Å³": 18.7, "moment_μB": 0.0}, "at_the_start": {"neighbours": {"C": {"count": 2, "shortest_Å": 2.07, "mean_Å": 2.11}, "Ta": {"count": 9, "shortest_Å": 2.69, "mean_Å": 3.19}}, "charge_e": -0.27, "volume_Å³": 19.5, "moment_μB": 0.0}, "at_the_top": {"neighbours": {"C": {"count": 3, "shortest_Å": 2.0, "mean_Å": 2.21}, "Ta": {"count": 6, "shortest_Å": 2.61, "mean_Å": 3.03}}, "charge_e": -0.04, "volume_Å³": 18.0, "moment_μB": 0.0}, "moving_most_across_the_top": "the guest", "at_the_end": {"neighbours": {"C": {"count": 3, "shortest_Å": 2.0, "mean_Å": 2.17}, "Ta": {"count": 7, "shortest_Å": 2.63, "mean_Å": 3.02}}, "charge_e": -0.1, "volume_Å³": 17.9, "moment_μB": 0.0}, "jump_Å": 3.38, "neighbours_left_behind": 8, "other_atoms_that_moved_over_1_Å": [], "band": [[0.0, 0.0], [0.8, 0.3], [1.1, 0.28], [1.8, 0.0], [2.3, 0.24], [3.0, 0.82], [3.3, 0.54], [3.4, 0.28]], "band's_warnings": ["neb_end_point"], "moved_with_spin": false, "rise_in_the_cell's_pressure_from_start_to_top_GPa": 0.35, "estimated_change_at_a_relaxed_volume_eV": {"barrier": -0.02}}}], "run_times": ["r²SCAN relaxations and elastic bands in our DFT code, for a hop into a vacancy, 8 runs (111 atoms): 25 to 188 s each on one H200.", "searches for lower electronic states, and single points in r²SCAN, PBEsol and RPBE, in our DFT code, 11 runs (111 to 112 atoms): 33 to 118 s each on one H200.", "a search for paths on the learned potential PET-MAD-S 1.6, 4 runs (111 atoms): 432 to 886 s each on 4 vCPUs (AMD EPYC, Intel Xeon).", "r²SCAN relaxations in our DFT code, of a guest on the host's site, 4 runs (112 atoms): 225 to 538 s each on 8 vCPUs (AMD EPYC).", "searches for lower electronic states, and single points in r²SCAN, PBEsol and RPBE, in our DFT code, 3 runs (112 atoms): 1,031 to 1,259 s each on 16 vCPUs (AMD EPYC).", "r²SCAN relaxation of an element's crystal in our DFT code, 2 runs (1 atoms): 9 to 11 s each on 8 vCPUs (AMD EPYC).", "PBEsol relaxation of an element's crystal in our DFT code, 2 runs (1 atoms): 7 to 8 s each on 8 vCPUs (AMD EPYC).", "RPBE relaxation of an element's crystal in our DFT code, 2 runs (1 atoms): 9 s each on 8 vCPUs (AMD EPYC).", "searches for lower electronic states, and single points in r²SCAN, PBEsol and RPBE, in our DFT code (112 atoms): 33 s on one H100."]}